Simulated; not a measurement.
{"formula": "InRhO3", "space_group": "Pnma", "property": "relaxed structure and formation energy", "method": {"name": "r²SCAN", "program": "dft", "known_error": "On oxides and halides in our tests, it missed measured formation enthalpies by 0.07 eV per atom and volumes by 1% on average. Its competing phases and elements may have used any of our builds. Put on one zero, their energies agreed within 0.13 meV per atom in nine of ten, but about one magnetic run in fifty ended in another state."}, "notes": ["A learned potential took the relaxation's first steps, and DFT finished it. No distortion of lower symmetry was looked for, except any that an order of spins or orbitals brings, so the crystal may be unstable against one.", "The hull is built from a list of measured and predicted phases of these elements, in the same method. Most of those were relaxed by a learned potential and then loosely by DFT, which in a few left the potential's cell as it was.", "In our tests the cohesive energies of 22 transition metals missed by 0.4 eV per atom on average, and a compound carries its elements' errors in proportion.", "A label such as O1 counts that element's sites, in the structure's order.", "The formation energy is relative to tetragonal In, fcc Rh and O₂ molecules.", "A real form can lie above another if it is made at high pressure or temperature. DFT can also misrank two forms, as r²SCAN puts rutile above anatase, and hcp Co above bcc.", "The gap of an oxide of Zn, Cd, In or tetravalent Sn in r²SCAN is often half the real one."], "values": {"formation_energy_eV_per_atom": -1.326, "energy_above_hull_meV_per_atom": 47, "cohesive_energy_eV_per_atom": 4.6, "band_gap_eV": 0.92, "gap_is_direct": true, "least_direct_gap_eV": 0.92, "density_g_per_cm3": 8.0, "volume_Å3_per_atom": 11.04, "magnetic_order": "none", "dimensions_of_bonding": 3, "is_polar": false, "nearest_neighbours_Å": {"Rh–O": 2.02, "In–O": 2.15}, "neighbours": {"In": "8 O (6 at 2.15 to 2.37 and 2 at 2.88 Å) [distorted InO₆ trigonal prism; 1 more O at 3.30 Å]", "Rh": "6 O (4 at 2.02 and 2 at 2.10 Å) [RhO₆ octahedron, angles 85 to 95°]", "O1": "2 Rh at 2.10 Å and 2 In at 2.17 Å", "O2": "2 Rh at 2.02 Å and 3 In (1 at 2.15, 1 at 2.37 and 1 at 2.88 Å)"}, "shortest_distances_of_other_pairs_Å": {"In–Rh": 3.06, "In–In": 3.6, "Rh–Rh": 3.78}, "lowest_mixture_of_other_formulas": [{"formula": "In2O3", "space_group": "Ia-3", "share_of_atoms": 0.5, "formation_energy_eV_per_atom": -1.851, "structure_is_from": "the Materials Project"}, {"formula": "Rh2O3", "space_group": "Pbcn", "share_of_atoms": 0.5, "formation_energy_eV_per_atom": -0.894, "structure_is_from": "the Materials Project"}], "energy_above_that_mixture_meV_per_atom": 47}, "structure": {"cell": {"a": 5.435, "b": 7.729, "c": 5.255}, "sites": [["In", "4c", 0.0646, 0.25, 0.4744], ["Rh", "4a", 0, 0, 0], ["O", "4c", 0.431, 0.25, 0.6374], ["O", "8d", 0.1983, 0.5775, 0.695]], "relaxed_in": "r²SCAN", "before_relaxation": {"source": "a calculated one from the Materials Project", "space_group": "Pnma", "cell": {"a": 5.499, "b": 7.866, "c": 5.341}, "sites": [["In", "4c", 0.0623, 0.25, 0.4751], ["Rh", "4a", 0, 0, 0], ["O", "4c", 0.4301, 0.25, 0.6362], ["O", "8d", 0.1998, 0.5783, 0.697]]}}, "notes_on_the_results": {"notes": ["Through its 8 O, In shares faces with 2 Rh, edges with 4 In and 4 Rh, and corners with 6 In and 2 Rh. Through its 6 O, Rh shares faces with 2 In, edges with 4 In, and corners with 2 In and 6 Rh (Rh–O–Rh 134 to 138°).", "Another structure of this formula, one from the Materials Project in space group P2_1/c, lies 30 meV per atom below the crystal. That structure has a formation energy of −1.356 eV per atom and 11.0 Å³ per atom, and is listed with 40 atoms in its primitive cell. On its own mesh of k-points, that structure's gap is 1.5 eV in r²SCAN. The Materials Project or the COD lists a sample in that space group.", "The relaxed crystal is itself among the listed phases, one from the Materials Project, and the Materials Project or the COD lists a sample in its space group.", "No moments survive from a start with parallel spins.", "The band gap is direct, at Γ."]}, "run_times": {"relaxation_and_ground_state": ["r²SCAN single point, 3 runs (20 atoms): from 14 s (192 k-points) to 19 s (200 k-points) on 4 vCPUs (AMD EPYC), summing to 50 s.", "r²SCAN relaxation (20 atoms, 90 k-points, 5 steps): 9 s on 16 vCPUs (Intel Xeon).", "r²SCAN single point with band energies (20 atoms, 96 k-points, bands at 126 k-points): 12 s on 16 vCPUs (Intel Xeon).", "r²SCAN single point with band energies (20 atoms, 96 k-points, bands at 15 k-points): 15 s on 4 vCPUs (AMD EPYC).", "Together these used 9.9 vCPU-minutes."]}}